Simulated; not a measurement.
{"formula": "HfMoGe", "space_group": "Pnma", "property": "core-level shift in X-ray photoemission", "of": {"line": "Hf 4f", "reference": "hafnium, in space group 194"}, "method": {"name": "r²SCAN without spin–orbit coupling, with a core electron lifted to the Fermi level on one atom in a supercell of 48 atoms, and the valence electrons relaxed (ΔSCF). Our own script subtracts the reference crystal's result", "program": "VASP 6.6.1", "known_error": "In our tests on 43 lines of metals it missed the measured shifts by 0.3 eV on average, and Pd's and Pt's in intermetallics were about 0.6 too high."}, "notes": ["A positive shift is a higher binding energy than the reference's. The initial-state part is from the level's depth in the ground state, and the screening part is positive where the hole is screened less well than in the reference. Satellites, vibrations and surfaces are left out.", "The level's depth is from the crystal's own cell, and the screening part from two runs of the supercell with the same settings, with the hole and without. There the hole's atom is a species of its own, and the others may have softer PAW files.", "The reference was calculated at its measured structure."], "values": {"binding_energy_from_the_fermi_level_eV": 14.63, "binding_energy_shift_eV": 0.43, "initial_state_part_eV": 0.29, "screening_part_eV": 0.14, "counted_from": "the Fermi level", "reference_counted_from": "the Fermi level"}, "structure": {"cell": {"a": 6.971, "b": 3.535, "c": 8.313}, "sites": [["Hf", "4c", 0.0492, 0.25, 0.1669], ["Mo", "4c", 0.1316, 0.25, 0.5619], ["Ge", "4c", 0.2515, 0.25, 0.8618]], "relaxed_in": "r²SCAN", "starting_structure": "a calculated one from the Materials Project"}, "ground_state": {"method": "r²SCAN", "program": "our DFT code", "energy_above_hull_meV_per_atom": 0, "magnetic_order": "none"}, "run_times": {"this_property": ["VASP, r²SCAN ground state with its core levels, 2 runs: 29 s (2 atoms, 5,733 k-points) and 3.1 min (12 atoms, 400 k-points) on 16 vCPUs.", "VASP, r²SCAN ΔSCF core-level binding energy from a ground state and a core-hole run, 2 runs: 8.0 min (36 atoms, 48 k-points) and 15 min (48 atoms, 32 k-points) on 16 vCPUs (AMD EPYC).", "Together these used 7.2 vCPU-hours.", "Its runs, timed or not, include those on its reference."]}}